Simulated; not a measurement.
{"formula": "AgSbSiO5", "space_group": "Pnna", "property": "refractive index and optical absorption", "method": {"name": "r²SCAN by independent particles, moved to HSE06's gap, without excitons, local fields, phonons or spin–orbit coupling", "program": "dft", "known_error": "In our tests on 54 crystals with direct gaps over 1.2 eV, it missed the refractive index measured below the gap by 3% on average, while Abbe numbers were about a quarter too high, and absorption near the edge was often only half the measured."}, "notes": ["If p, d or f levels of Sb form a band edge, spin–orbit coupling mixes them, which can brighten a weak or forbidden transition, though not one that parity forbids, and can shrink the spread between polarisations.", "The onsets share the error of HSE06's gap. In our tests on 80 compounds of Cu or Ag, HSE06 missed the measured gap by 0.35 eV on average, and was usually too narrow.", "The remaining notes are on the crystal's structure and ground state.", "r²SCAN puts Cu's and Ag's filled d levels too high, so such a compound's gap is typically 0.8 to 1.5 eV too narrow, and can close."], "structure": {"cell": {"a": 12.755, "b": 10.761, "c": 6.276}, "sites": [["Ag", "8e", 0.1345, 0.093, 0.4646], ["Sb", "4a", 0, 0, 0], ["Sb", "4d", 0.8674, 0.25, 0.25], ["Si", "4c", 0.25, 0, 0.9228], ["Si", "4d", 0.4383, 0.25, 0.25], ["O", "8e", 0.0171, 0.1327, 0.7867], ["O", "8e", 0.0228, 0.6201, 0.7319], ["O", "8e", 0.1411, 0.7257, 0.0542], ["O", "8e", 0.1495, 0.0099, 0.0807], ["O", "8e", 0.2435, 0.62, 0.7364]], "relaxed_in": "r²SCAN", "starting_structure": "a calculated one from the Open Quantum Materials Database"}, "values": {"refractive_index_at_long_wavelengths": 1.76, "electronic_permittivity": 3.11, "refractive_index_at_589_nm": 1.79, "refractive_index_at_589_nm_by_polarisation": {"along a": 1.78, "along b": 1.77, "along c": 1.8}, "birefringence_at_long_wavelengths": 0.029, "birefringence_at_589_nm": 0.031, "abbe_number": 45, "onset_of_direct_absorption_at_1_per_μm_eV": 4.53, "onset_above_band_gap_eV": 0.93, "onset_of_direct_absorption_at_10_per_μm_eV": 5.88, "direct_absorption_at_589_nm_per_μm": 0, "efficiency_of_an_ideal_solar_cell_0.5_μm_thick_by_direct_absorption_percent": 0.1}, "ground_state": {"method": "r²SCAN", "program": "dft", "energy_above_hull_meV_per_atom": 30, "magnetic_order": "none"}, "notes_on_the_results": {"notes": ["Every transition is moved up by 1.29 eV, which makes the least direct gap 3.61 eV, as in HSE06. That is also its band gap.", "The transition across r²SCAN's least direct gap, at Γ, is forbidden or nearly so: its Kane energy 2|p|²/m is under 0.01 eV. The first transition at that point whose mean Kane energy is 1 eV or more lies 1.76 eV higher.", "Direct absorption that is under 1 per μm, but can still matter in a thick piece, begins at the least direct gap of 3.61 eV.", "Some polarisation reaches 1 per μm at 4.48 eV, and at 4.70 eV all of them do, a spread of 0.22 eV. By axis, it is first reached at 4.48 eV along a, 4.70 eV along b and 4.48 eV along c.", "Up to 11 eV, the mean ε₂, smoothed by 0.1 eV, has a peak of 1.8 at 7.5 eV.", "Spin–orbit coupling, which is left out, narrows the band gap by 0.06 eV, but hardly changes the least direct one."]}, "run_times": {"this_property": ["HSE06 single point with band energies (64 atoms, 8 k-points, bands at 5 k-points): 68 s on 32 vCPUs (AMD EPYC).", "r²SCAN single point with independent-particle optics (64 atoms, 24 k-points, 12-point k-mesh for the optics, 458 bands, k·p interpolation between the k-points): 80 s on 16 vCPUs (AMD EPYC).", "r²SCAN single point with independent-particle optics (64 atoms, 24 k-points, 1 k-point for the optics, 89 empty bands): 39 s on 16 vCPUs (AMD EPYC).", "Together these used 68 vCPU-minutes."]}}